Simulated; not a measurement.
{"property": "hyperfine couplings of a paramagnetic defect, as ESR and ENDOR would see them", "host": "monoclinic ZrO₂", "formula": "ZrO2", "defect": "Mg on a site of Zr next to N on a site of O", "symbol": "Mg_Zr–N_O", "charge": 2, "spin_S": "1/2", "lies_on": "site 2 of O's 2 kinds (3 Zr at a mean 2.09 Å in the crystal)", "method": "Every coupling is calculated by DFT, and not measured, in the plane-wave PAW program VASP 6.6.1 (a patched build), with the tensors as in Szász, Hornos, Marsman and Gali (Phys. Rev. B 88, 075202). Each is under its method's name: the screened hybrid HSE06; DD-PBE0, an unscreened hybrid with a share of 1/ε∞ = 0.206 of exact exchange (with ε∞ from r²SCAN in our DFT code); the meta-GGA r²SCAN; or the GGA PBEsol. With less exact exchange a trapped carrier tends to spread further. The cell has 144 sites, on r²SCAN's lattice from our DFT code, with the Γ point alone, a cutoff of 405 eV and the PAW files Mg_pv, N, O and Zr_sv_GW. The starting structure and the spin came from an earlier search over sites, shapes and spins, in r²SCAN and HSE06 in our DFT code. HSE06 relaxed it at that spin, aiming at forces under 0.05 eV/Å. Each method was then made self-consistent at that one structure and spin, from HSE06's orbitals. The contact term includes VASP's perturbative term for the core's polarisation at N and O, which VASP finds with a GGA's potential in every method. It leaves out the frozen core's polarisation at Mg and Zr. The calculation is scalar-relativistic, with no spin–orbit coupling, and so has no g shift and no orbital term. It has no vibrations either. Nuclear spins, moments and abundances are from EasySpin's table, after Stone (IAEA INDC(NDS)-0658 and 0650).", "lab_check": "For nuclei other than transition-metal guests' own, the method passed its check against 73 measured couplings of 45 centres: HSE06's median error in a coupling's size was 7%, with 65 within 30%. DD-PBE0's was 7%, r²SCAN's 10% and PBEsol's 19%. HSE06's median error in 16 measured quadrupole couplings' sizes was 8%, and 58 of 71 centres had the point group of their source's model. Signs weren't checked, and many of the measured values were read from abstracts or from others' tables. Another 8 measured centres have no finished calculation.", "known_error": "In tests in HSE06 on a few centres, the largest coupling of the atom with the most spin changed by up to 7% in a cell twice as large (5 centres, in SiC, AlN, Si₃N₄ and HfO₂), by up to 3% with a higher cutoff and finer grids (9 centres), and by under 1% when relaxed further (10). In the first two of those tests, weaker couplings changed by up to 11% and 6%. All of those were at the Γ point. For five more centres in smaller cells of InGaZnO₄, In₂O₃ and ZnO, three of them at a mean-value point, the higher cutoff and finer grids changed none by over 4%. In narrower gaps the spin reaches further, and the errors are larger: for Se⁺ in Si, in PBEsol, 512 sites on a mesh changed the nearest Si's coupling by about 20%, and a weaker one by over a factor of two. Each PAW file was tested on a few small radicals or free ions, against all-electron X2C in PySCF in the same functional, with the coupling's operator by our own code. Each isotope below has VASP's error in a for the worst test with s-like spin, and for the worst with pure p or d spin, whose a comes from polarisation alone, where there was such a test. Those errors are percentages of the all-electron HSE06 value, and a positive one lies on the side away from zero. With p or d spin, much of r²SCAN's and PBEsol's difference from HSE06 in a is this error in the core's treatment, so b and the atoms' spins compare the functionals more fairly. The field gradients weren't tested in that way. Quadrupole couplings of B, Zn, Ga, Ge and In may be somewhat off. Searching 61 defects again, with three times the random moves, found a lower state at 7 of their 183 stable charges (4%).", "definitions": "Couplings are for H = S·A·I, with the state's whole spin S, and include the sign of the isotope's magnetic moment. The isotropic part a is the contact term. The axial part b is half of the dipolar principal value of largest size, so an axial tensor has a + 2b along its axis and a − b across it. At g = 2, 28.0 MHz splits a line by 1 mT. Vzz is the electric field gradient's principal value of largest size, and η is |Vxx − Vyy|/|Vzz|. In the methods other than HSE06, b and Vzz are from the principal values whose axes lie nearest to HSE06's. An atom's spin is the net spin, in electrons, of all the space that is nearer to it than to any other atom, so a vacancy's is shared among its neighbours. The parts by angular momentum are those within its PAW sphere, which misses much of a diffuse orbital and can take in some of a neighbour's. Places are in Å from the defect's middle. They and the axes are in the Cartesian frame of the primitive cell below. A small v is a vacancy.", "notes": ["A small a of Zr is rough, and wasn't used in finding the point group. The couplings were calculated with VASP's fine grid doubled. "], "structure_in_HSE06": {"in_words": "One Mg lies 0.83 Å from a 7-fold site of Zr, with 4 O at 1.94 to 2.03 Å and 1 N at 2.03 Å. One N lies between the sites, with 2 O at 1.31 to 1.36 Å, 1 Mg at 2.03 Å and 1 Zr at 2.63 Å. A 3-fold site of O is empty, 2.71 Å from the Mg and 1.69 Å from the N. Those two atoms are 2.03 Å apart.", "atoms_as_element_x_y_z_spin": ["Mg 1.46 -0.09 0.30 0.02", "N -0.40 -0.73 -0.19 0.55", "O -0.67 -1.66 0.69 0.21", "O -0.38 -1.22 -1.46 0.12", "O 1.47 1.30 1.65 0.00", "O 2.28 -1.45 -0.91 0.00", "O 1.86 1.34 -1.07 0.00", "O 1.82 -1.35 1.85 0.00", "O -3.10 1.29 -0.92 0.01", "Zr -2.35 2.51 0.73 0.00", "Zr -1.93 0.13 -2.15 0.03", "O -1.42 1.54 2.34 0.00", "O -0.60 1.54 -2.65 0.00", "O -2.97 -1.43 -0.81 0.00", "O -0.52 3.36 0.83 0.00", "O 4.06 0.79 -0.09 0.00", "Zr 2.97 2.41 0.61 0.00"]}, "spin_on_all_atoms_by_element": {"HSE06": {"Mg": 0.02, "N": 0.56, "O": 0.37, "Zr": 0.05}, "DD-PBE0": {"Mg": 0.02, "N": 0.55, "O": 0.38, "Zr": 0.06}, "r²SCAN": {"Mg": 0.02, "N": 0.54, "O": 0.38, "Zr": 0.06}, "PBEsol": {"Mg": 0.02, "N": 0.49, "O": 0.41, "Zr": 0.08}}, "isotopes": {"¹⁴N": {"I": "1", "γ/2π_MHz/T": 3.078, "Q_barn": 0.02044, "natural_abundance_percent": 99.632, "tests_on_radicals": {"with s-like spin": {"all_electron_a_in_HSE06_MHz": 127, "VASP's_error_percent": {"HSE06": 2, "r²SCAN": 13, "PBEsol": 5}}, "with pure p spin": {"all_electron_a_in_HSE06_MHz": 26.2, "VASP's_error_percent": {"HSE06": 6, "r²SCAN": 67, "PBEsol": 22}}, "VASP's_error_in_b_in_HSE06_percent": 3}}, "²⁵Mg": {"I": "5/2", "γ/2π_MHz/T": -2.608, "Q_barn": 0.199, "natural_abundance_percent": 10.0, "tests_on_radicals": {"with s-like spin": {"all_electron_a_in_HSE06_MHz": -177, "VASP's_error_percent": {"HSE06": 0, "r²SCAN": -6, "PBEsol": 0}}, "VASP's_error_in_b_in_HSE06_percent": 1}}, "¹⁷O": {"I": "5/2", "γ/2π_MHz/T": -5.774, "Q_barn": -0.0256, "natural_abundance_percent": 0.038, "tests_on_radicals": {"with s-like spin": {"all_electron_a_in_HSE06_MHz": -275, "VASP's_error_percent": {"HSE06": 3, "r²SCAN": 15, "PBEsol": 6}}, "with pure p spin": {"all_electron_a_in_HSE06_MHz": -58.8, "VASP's_error_percent": {"HSE06": 5, "r²SCAN": 69, "PBEsol": 19}}, "VASP's_error_in_b_in_HSE06_percent": 2}}, "⁹¹Zr": {"I": "5/2", "γ/2π_MHz/T": -3.975, "Q_barn": -0.176, "natural_abundance_percent": 11.22, "tests_on_radicals": {"with pure d spin": {"all_electron_a_in_HSE06_MHz": 241, "VASP's_error_percent": {"HSE06": 16, "r²SCAN": 58}}, "with s-like spin": {"all_electron_a_in_HSE06_MHz": -255, "VASP's_error_percent": {"HSE06": -12, "r²SCAN": -9, "PBEsol": -10}}, "VASP's_error_in_b_in_HSE06_percent": 0}}}, "about_the_shells": "No symmetry was imposed on the runs. The approximate point group has those of the crystal's operations that keep the nearby atoms within 0.07 Å (0.2 Å in a flexible network, if its bonds match), and the main spins and their couplings within 15%, in HSE06 or on a mesh if one was run. Spins and tensors are averaged over it, since the supercell and its k-point often have less symmetry than the defect. Where they split like nuclei by more than that, the group found is too low. A shell is the nuclei of one element that lie about as far from the defect's middle and whose principal values match within about 5% of the largest, by symmetry or by chance. Its values are their mean, and its place, neighbours and axis are those of one of them. Only the defect's own atoms, those with the most spin and the most strongly coupled are given, and none that lies nearly as close to the defect's image in the next cell. The values are for one frozen structure, whose spin can be gathered on fewer atoms than ESR finds. A real centre that hops or tunnels between like distortions shows their average, and one on another of the host's sites may differ.", "approximate_point_group": "C1", "shells": [{"nucleus": "¹⁴N", "count": 1, "role": "the defect's own and the one with the most spin in HSE06", "place_Å": "-0.40 -0.73 -0.19", "neighbours": "2 O at 1.31 to 1.36 Å, 1 Mg at 2.03 Å and 1 Zr at 2.63 Å", "spin_on_each_atom": {"HSE06": 0.555, "DD-PBE0": 0.545, "r²SCAN": 0.536, "PBEsol": 0.488}, "spin_in_its_sphere_in_HSE06": {"s": 0.017, "p": 0.397}, "isotropic_a_MHz": {"HSE06": 28.6, "DD-PBE0": 25.8, "r²SCAN": 40.6, "PBEsol": 14.1}, "core's_part_of_a_in_HSE06_MHz": -33.1, "axial_b_MHz": {"HSE06": 34.1, "DD-PBE0": 33.5, "r²SCAN": 33.8, "PBEsol": 29.1}, "principal_values_in_HSE06_MHz": [96.8, -6.42, -4.44], "axis_of_b_in_HSE06": "0.97 -0.23 0.10", "quadrupole_coupling_eQVzz/h_MHz": {"HSE06": 4.8, "DD-PBE0": 4.79, "r²SCAN": 4.82, "PBEsol": 4.67}, "η_in_HSE06": 0.26}, {"nucleus": "²⁵Mg", "count": 1, "role": "the defect's own", "place_Å": "1.46 -0.09 0.30", "from_the_nearest_atom_with_the_most_spin_Å": 2.03, "neighbours": "4 O at 1.94 to 2.03 Å and 1 N at 2.03 Å", "spin_on_each_atom": {"HSE06": 0.022, "DD-PBE0": 0.022, "r²SCAN": 0.022, "PBEsol": 0.023}, "spin_in_its_sphere_in_HSE06": {"s": 0.005, "p": 0.006, "d": 0.003}, "isotropic_a_MHz": {"HSE06": -11.7, "DD-PBE0": -11.8, "r²SCAN": -11.0, "PBEsol": -12.5}, "axial_b_MHz": {"HSE06": -1.48, "DD-PBE0": -1.47, "r²SCAN": -1.48, "PBEsol": -1.39}, "principal_values_in_HSE06_MHz": [-14.7, -10.2, -10.2], "axis_of_b_in_HSE06": "0.88 0.41 0.25", "quadrupole_coupling_eQVzz/h_MHz": {"HSE06": 13.0, "DD-PBE0": 12.9, "r²SCAN": 12.9, "PBEsol": 11.8}, "η_in_HSE06": 0.61}, {"nucleus": "¹⁷O", "count": 1, "place_Å": "-0.67 -1.66 0.69", "from_the_nearest_atom_with_the_most_spin_Å": 1.31, "neighbours": "1 N at 1.31 Å and 2 Zr at 2.17 to 2.47 Å", "spin_on_each_atom": {"HSE06": 0.212, "DD-PBE0": 0.213, "r²SCAN": 0.211, "PBEsol": 0.216}, "spin_in_its_sphere_in_HSE06": {"s": 0.004, "p": 0.164}, "isotropic_a_MHz": {"HSE06": -21.3, "DD-PBE0": -19.0, "r²SCAN": -31.4, "PBEsol": -9.17}, "core's_part_of_a_in_HSE06_MHz": 29.9, "axial_b_MHz": {"HSE06": -37.8, "DD-PBE0": -37.7, "r²SCAN": -37.3, "PBEsol": -36.1}, "principal_values_in_HSE06_MHz": [-96.9, 17.4, 15.7], "axis_of_b_in_HSE06": "0.96 -0.27 -0.01", "quadrupole_coupling_eQVzz/h_MHz": {"HSE06": -11.5, "DD-PBE0": -11.4, "r²SCAN": -11.3, "PBEsol": -10.7}, "η_in_HSE06": 0.61}, {"nucleus": "¹⁷O", "count": 1, "place_Å": "-0.38 -1.22 -1.46", "from_the_nearest_atom_with_the_most_spin_Å": 1.36, "neighbours": "1 N at 1.36 Å and 2 Zr at 2.17 to 2.28 Å", "spin_on_each_atom": {"HSE06": 0.124, "DD-PBE0": 0.127, "r²SCAN": 0.13, "PBEsol": 0.137}, "spin_in_its_sphere_in_HSE06": {"s": 0.002, "p": 0.09}, "isotropic_a_MHz": {"HSE06": -11.1, "DD-PBE0": -9.91, "r²SCAN": -18.0, "PBEsol": -4.32}, "core's_part_of_a_in_HSE06_MHz": 16.6, "axial_b_MHz": {"HSE06": -22.7, "DD-PBE0": -22.8, "r²SCAN": -23.0, "PBEsol": -22.8}, "principal_values_in_HSE06_MHz": [-56.5, 12.7, 10.7], "axis_of_b_in_HSE06": "0.99 -0.16 -0.06", "quadrupole_coupling_eQVzz/h_MHz": {"HSE06": -11.8, "DD-PBE0": -11.7, "r²SCAN": -11.5, "PBEsol": -10.8}, "η_in_HSE06": 0.53}, {"nucleus": "⁹¹Zr", "count": 1, "place_Å": "1.19 -2.52 -2.47", "from_the_nearest_atom_with_the_most_spin_Å": 3.31, "neighbours": "7 O at 2.09 to 2.28 Å", "spin_on_each_atom": {"HSE06": 0.011, "DD-PBE0": 0.011, "r²SCAN": 0.011, "PBEsol": 0.013}, "spin_in_its_sphere_in_HSE06": {"s": 0.002, "p": 0.001, "d": 0.006}, "isotropic_a_MHz": {"HSE06": -17.1, "DD-PBE0": -16.7, "r²SCAN": -16.5, "PBEsol": -18.1}, "axial_b_MHz": {"HSE06": -2.8, "DD-PBE0": -2.86, "r²SCAN": -2.86, "PBEsol": -3.22}, "principal_values_in_HSE06_MHz": [-22.7, -14.5, -14.1], "axis_of_b_in_HSE06": "0.64 -0.60 -0.48", "quadrupole_coupling_eQVzz/h_MHz": {"HSE06": -45.1, "DD-PBE0": -45.0, "r²SCAN": -44.0, "PBEsol": -44.5}, "η_in_HSE06": 0.47}, {"nucleus": "⁹¹Zr", "count": 1, "place_Å": "-2.39 -2.98 0.55", "from_the_nearest_atom_with_the_most_spin_Å": 3.09, "neighbours": "7 O at 2.05 to 2.29 Å", "spin_on_each_atom": {"HSE06": 0.011, "DD-PBE0": 0.012, "r²SCAN": 0.013, "PBEsol": 0.015}, "spin_in_its_sphere_in_HSE06": {"s": 0.003, "p": 0.001, "d": 0.007}, "isotropic_a_MHz": {"HSE06": -15.2, "DD-PBE0": -15.4, "r²SCAN": -14.7, "PBEsol": -15.8}, "axial_b_MHz": {"HSE06": -3.03, "DD-PBE0": -3.1, "r²SCAN": -3.14, "PBEsol": -3.54}, "principal_values_in_HSE06_MHz": [-21.3, -12.3, -12.1], "axis_of_b_in_HSE06": "0.73 0.67 0.13", "quadrupole_coupling_eQVzz/h_MHz": {"HSE06": 16.7, "DD-PBE0": 16.6, "r²SCAN": 16.2, "PBEsol": 16.3}, "η_in_HSE06": 0.79}, {"nucleus": "⁹¹Zr", "count": 1, "place_Å": "-1.93 0.14 -2.15", "from_the_nearest_atom_with_the_most_spin_Å": 2.63, "neighbours": "6 O at 2.00 to 2.30 Å and 1 N at 2.63 Å", "spin_on_each_atom": {"HSE06": 0.025, "DD-PBE0": 0.027, "r²SCAN": 0.028, "PBEsol": 0.037}, "spin_in_its_sphere_in_HSE06": {"p": 0.001, "d": 0.015, "f": 0.001}, "isotropic_a_MHz": {"HSE06": 12.2, "DD-PBE0": 12.0, "r²SCAN": 10.4, "PBEsol": 10.2}, "axial_b_MHz": {"HSE06": -2.94, "DD-PBE0": -2.97, "r²SCAN": -2.88, "PBEsol": -3.28}, "principal_values_in_HSE06_MHz": [15.5, 14.9, 6.36], "axis_of_b_in_HSE06": "-0.17 0.69 0.70", "quadrupole_coupling_eQVzz/h_MHz": {"HSE06": 56.0, "DD-PBE0": 55.8, "r²SCAN": 55.4, "PBEsol": 54.1}, "η_in_HSE06": 0.36}, {"nucleus": "⁹¹Zr", "count": 1, "place_Å": "0.29 -2.44 2.83", "from_the_nearest_atom_with_the_most_spin_Å": 3.54, "neighbours": "7 O at 2.04 to 2.47 Å", "spin_on_each_atom": {"HSE06": 0.004, "DD-PBE0": 0.004, "r²SCAN": 0.004, "PBEsol": 0.005}, "spin_in_its_sphere_in_HSE06": {"s": 0.001, "d": 0.002}, "isotropic_a_MHz": {"HSE06": -4.5, "DD-PBE0": -4.55, "r²SCAN": -4.21, "PBEsol": -4.88}, "axial_b_MHz": {"HSE06": -0.96, "DD-PBE0": -0.98, "r²SCAN": -0.98, "PBEsol": -1.12}, "principal_values_in_HSE06_MHz": [-6.42, -3.56, -3.52], "axis_of_b_in_HSE06": "0.46 -0.21 0.86", "quadrupole_coupling_eQVzz/h_MHz": {"HSE06": -48.3, "DD-PBE0": -48.3, "r²SCAN": -47.6, "PBEsol": -47.5}, "η_in_HSE06": 0.34}], "agreement_between_methods": {"about": "Each is against HSE06. The overlap is 1 − Σ|s − s′|/Σ(|s| + |s′|) over all atoms, and is 1 where their spins are the same. The counts and the mean are over the shells above that have a principal value of 5 MHz or more in HSE06, and the mean is of the changes' sizes, in the principal value whose axis lies nearest to that of HSE06's largest. DD-PBE0 has nearly HSE06's share of exact exchange in this host, so their agreement is little test.", "DD-PBE0": {"overlap_of_the_atoms'_spins": 0.99, "shells_with_the_same_sign_of_a": "8 of 8", "same_strongest_shell": true, "mean_change_in_the_largest_principal_value_percent": 2}, "r²SCAN": {"overlap_of_the_atoms'_spins": 0.98, "shells_with_the_same_sign_of_a": "8 of 8", "same_strongest_shell": false, "mean_change_in_the_largest_principal_value_percent": 7}, "PBEsol": {"overlap_of_the_atoms'_spins": 0.93, "shells_with_the_same_sign_of_a": "8 of 8", "same_strongest_shell": true, "mean_change_in_the_largest_principal_value_percent": 11}}, "host_crystal": {"space_group": "P2_1/c", "primitive_cell_Å": ["5.1534 0.0000 -0.0098", "0.0000 5.2249 0.0000", "-0.8617 0.0000 5.2606"], "supercell_matrix": [[-1, -2, -1], [1, -2, 1], [-2, 1, 1]], "nearest_image_Å": 12.5}, "run_times": ["a rough start in PBEsol or PBEsol+U, an HSE06 relaxation, and the couplings in HSE06 and then in the three other methods, in VASP (144 atoms): 12,940 s on 16 vCPUs (AMD EPYC)."]}